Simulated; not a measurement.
{"formula": "ScNi5P2", "space_group": "Immm", "property": "orbital make-up of the electronic states", "method": {"name": "r²SCAN, with Löwdin's projections of the states", "program": "our DFT code", "known_error": "In our tests on 61 crystals, our DFT code and VASP agreed within 0.05 eV on a centre and 1 point on a share nine times in ten, but another choice of orbitals often changes a share by 10 to 60% of itself, and typically moves a centre by 0.1 eV, or by 0.3 for an early metal's d and 0.7 for a metal's p."}, "notes": ["Our DFT code projects the states on free atoms' orbitals, made orthogonal by Löwdin's method, and our own script averages over energy, so counts and shares are approximate.", "A shell's centre is the mean energy of the middle 80% of its filled states, over all its element's atoms, and its marks are the means around their 10% and 90% points. Its count includes its share of the bonds, so a formally empty shell has one too.", "Energies are from the Fermi level, and states are counted down to −12 eV, or −17 for Sc 3d and P 3p. A shell may have gaps between its marks, so its centre is a mean and needn't be a level. Weight in a distant band can pull a mark far out, and the centre too.", "Densities of states are of both spins, and are converged to about 5%, except beside narrow peaks and in dips. Those at the Fermi level are averaged over about 0.1 eV, so beside a steep edge they take in its tail.", "The rest of the states lies in shells that aren't named, such as most elements' outer s, or in no orbital, as between the atoms. Most metals' empty p shells aren't projected on, so their neighbours' counts and shares take in part of that weight.", "The d shell of Sc is wide enough to take in part of the neighbours' states, so its weight in the filled states and at the Fermi level can be too high."], "caution": "The crystal's structure or ground state is in some doubt; see the notes after the results.", "values": {"filled_shells": {"Sc 3d": {"electrons_per_atom": 1.9, "centre_eV": -2.69, "lower_mark_eV": -7.3, "upper_mark_eV": -0.5}, "Ni 3d": {"electrons_per_atom": 8.8, "centre_eV": -2.39, "lower_mark_eV": -4.4, "upper_mark_eV": -0.9}, "P 3p": {"electrons_per_atom": 3.9, "centre_eV": -5.64, "lower_mark_eV": -7.5, "upper_mark_eV": -2.0}}, "states_at_the_fermi_level_per_eV_per_atom": 0.65, "mean_states_per_eV_per_atom_in_ranges_from_the_fermi_level": {"−1.5 to 0 eV": 1.03, "−0.3 to 0 eV": 0.66, "0 to 0.3 eV": 0.69, "0 to 1.5 eV": 0.5}, "shares_at_the_fermi_level_percent": {"Ni 3d": 70, "P 3p": 14, "Sc 3d": 10, "the rest": 6}, "states_at_the_fermi_level_per_eV_per_atom_of_its_element": {"Sc 3d": 0.51, "Ni 3d": 0.73, "P 3p": 0.36}}, "structure": {"cell": {"a": 3.555, "b": 6.402, "c": 8.528}, "sites": [["Sc", "2a", 0, 0, 0], ["Ni", "2d", 0.5, 0, 0.5], ["Ni", "8l", 0, 0.1911, 0.3496], ["P", "4j", 0.5, 0, 0.2468]], "relaxed_in": "r²SCAN", "starting_structure": "a calculated one from the Alexandria database"}, "ground_state": {"method": "r²SCAN", "program": "our DFT code", "energy_above_hull_meV_per_atom": 38, "magnetic_order": "ferromagnetic", "kind_of_order_is_decided_in_this_method": false}, "notes_on_the_results": {"notes": ["Within 1.5 eV of the Fermi level the density of states, per eV and atom and averaged over about 0.1 eV, is highest (2.03) at −1.45 eV. Within 1.5 eV of the Fermi level it is lowest (0.30) at the upper end of that range.", "The remaining notes are on the crystal's structure and ground state.", "The magnetic order is undecided, since the lowest states are too close to rank with confidence. DFT often gives a metal weak moments that the real one lacks, so this one's may not be real."]}, "run_times": {"this_property": ["Our DFT code, r²SCAN single point with density of states (8 atoms, 11×11×11 k-mesh, 21×21×21 k-mesh for the density of states, spin-polarised): 1.8 min on 16 vCPUs (AMD EPYC)."]}}